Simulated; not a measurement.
{"formula": "La2OsAgC", "space_group": "P4/mmm", "property": "electric field gradients and quadrupole couplings", "method": {"name": "r²SCAN", "program": "dft", "known_error": "These runs use's own PAW data, which differ from the ground state's."}, "notes": ["The gradients are for atoms at rest. Vzz is the tensor's principal value of largest size. A coupling is the size of eQVzz/h, for the isotope's tabulated quadrupole moment Q (Stone, IAEA, INDC(NDS)-0833, 2021).", "Spin–orbit coupling is left out, which can move the gradients at and beside Os. In our tests it moved some heavy elements' by next to nothing, and Bi's in Bi₂Se₃ by over half.", "We haven't compared a gradient at Os with measurement, so the known error doesn't cover it."], "caution": "Some of these results are doubtful; see the notes after them.", "values": {"sites": {"La": {"Vzz_1e21_V_per_m2": -28.9, "asymmetry": 0.36, "isotope": "139La", "quadrupole_coupling_size_MHz": 144, "highest_NQR_line_MHz": 30.5}, "Os": {"Vzz_1e21_V_per_m2": -91.4, "asymmetry": 0.0, "Vzz_axis": "along c (towards a neighbouring C)", "isotope": "189Os", "quadrupole_coupling_size_MHz": 1900, "highest_NQR_line_MHz": 950}, "Ag": {"Vzz_1e21_V_per_m2": null}, "C": {"Vzz_1e21_V_per_m2": -4.1, "asymmetry": 0.0}}}, "structure": {"cell": {"a": 5.368, "c": 3.9}, "sites": [["La", "2e", 0, 0.5, 0.5], ["Os", "1a", 0, 0, 0], ["Ag", "1c", 0.5, 0.5, 0], ["C", "1b", 0, 0, 0.5]], "relaxed_in": "r²SCAN", "starting_structure": "a calculated one from the Open Quantum Materials Database"}, "ground_state": {"method": "r²SCAN", "program": "dft", "energy_above_hull_meV_per_atom": 1, "magnetic_order": "none"}, "notes_on_the_results": {"notes": ["In 10²¹ V/m², Vzz comes out as −0.38 (asymmetry 0.00) at Ag. That isn't given as a value, since it changes much with the k-points.", "By Löwdin's projections in the DFT code, Os's d orbitals hold 6.86 electrons, and dxy + dx²−y² − (dxz + dyz)/2 − dz² is +0.52, with z along the axis of Vzz. These counts move charge from anions to cations, so they compare only between sites with like neighbours, and to about 0.03 electron. A positive imbalance makes Vzz more positive, but uneven p orbitals, which aren't counted, often outweigh it.", "At La and C, a coarser mesh of k-points may change the gradient by up to a quarter, or by 0.04 × 10²¹ V/m² where it is small."]}, "run_times": {"this_property": ["r²SCAN single point with electric field gradients (5 atoms, 3,388 k-points): 57 s on 4 vCPUs (Intel Xeon).", "r²SCAN single point with electric field gradients on a coarser k-mesh as a check (5 atoms, 1,600 k-points): 20 s on 4 vCPUs (Intel Xeon).", "r²SCAN single point (5 atoms, 784 k-points): 8 s on 4 vCPUs (AMD EPYC).", "Together these used 5.7 vCPU-minutes."]}}